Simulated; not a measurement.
{"series": "N in place of the Ge on the dangling bonds in a stack of SiO₂ on relaxed Si₀.₇₅Ge₀.₂₅(001)", "what_changes": "the site", "about": "These values are gathered from the members' own records, and the series may have further members that aren't given here. A pair of members is compared in the methods that have both. The methods disagree on it if two put it in opposite orders, each by more than any stated margin, and it's otherwise too close to tell if one is within that margin. Signs are counted likewise. A percentage is null where the mean size is within the margin. Agreement between methods doesn't show that they're right.", "quantities": [{"quantity": "the energy that passivation takes up, in eV, with atoms exchanged with their elements and the Fermi level at mid-gap in Si₀.₇₅Ge₀.₂₅", "methods_and_checks": ["Plane-wave PAW DFT, with waves that fade out about a cutoff of 510 eV and end at 561, the one k-point (¼, ¼, ¼) and 0.01 eV of Gaussian smearing. The meta-GGA r²SCAN and the screened hybrid HSE06 each relaxed all the atoms, at a fixed lattice. The learned potential PET-MAD proposed the forms. Each defect is in its lowest held charge, and a group such as OH is whole unless a note says otherwise. A layer's band edges are calculated apart, in the same functional on a k-mesh, and lined up by the potential at its inner atoms. They are the bulk material's, and lack a thin layer's confinement, though a monolayer's are those of the lone sheet. A crystal's have r²SCAN's shift from spin–orbit coupling, which nothing else has, and a glass's lie in the tails of its bands. Against 10 measured activation energies of H₂'s reaction with dangling bonds and of the H's loss, with zero-point terms, HSE06 was 0.35 eV off on average (16% of their size). That missed our marks, but beat predicting no change between like cases. The others' mean misses were: HISS 0.36 eV (17%), r²SCAN 0.39 eV (18%). At the Si and Ge of a channel, its barriers counted from H₂ in the gas were on average 0.33 eV too low (21%), and its energies to free an H atom 0.48 eV too high (18%). Some of the measured barriers count from H₂ dissolved in the oxide, which could move that first error by 0.1 eV (6%) either way. Those are all in Si, SiGe, SiC or SiO₂, and no other material's, passivant's or step's energy was checked. r²SCAN's anharmonic X–H stretches were on average 2.6% from 12 measured ones, some of them on free surfaces. That failed our check, as it did no better between like cases than predicting no change. Against 10 measured levels of dangling bonds at Si and SiC under SiO₂, HSE06 was 0.58 eV off on average (28% of the gap). That failed our check, as it did no better between like cases than predicting no change. On Si its +1/0 levels were on average 0.31 eV too low (28%), and its 0/−1 levels 0.13 eV too high (12%). On SiC those of a C adatom over a second-layer C, which may not be the measured centre, were 2.01 eV too high (62%). Against 46 measured levels of main-group defects in bulk crystals, placed in the middle of such stacks' channels, HSE06 gave a value for 43, and was 0.13 eV off on average (7% of the gap). That missed our marks, but beat predicting no change between like cases. Against 24 measured levels of transition metals placed likewise, HSE06 was 0.18 eV off on average (13% of the gap). That passed our check. Against 9 measured levels in insulators, which are less surely assigned, HSE06 gave a value for 7, and was 0.54 eV off on average (8% of the insulator's calculated gap), mostly too low. That missed our marks, but beat predicting no change between like cases. Against 36 measured valence offsets at insulators, HSE06 was 0.73 eV off on average (36% of their size), mostly too low. That missed our marks, but beat predicting no change between like cases. HSE06's isotropic hyperfine couplings were a median of 22% from 9 measured ones. That missed our marks, but beat predicting no change between like cases. On SiO₂ on relaxed Si₀.₇₅Ge₀.₂₅(001): The alloy's order has two planes of pure Si and two of half Ge in turn, which a trend with depth will follow."], "members": [{"member": "a dangling bond on Ge, backed by three Si, at H109, 0.6 Å into the Si₀.₇₅Ge₀.₂₅ from interface 2, relaxed Si₀.₇₅Ge₀.₂₅(001) under SiO₂", "note": "At mid-gap HSE06 has the charge −1 when bare, and 0 with the passivant.", "HSE06": -1.09, "HISS": -1.26, "r²SCAN": -1.09}, {"member": "a dangling bond on Ge, backed by two Si and one Ge, at H106, 0.9 Å into the Si₀.₇₅Ge₀.₂₅ from interface 1, relaxed Si₀.₇₅Ge₀.₂₅(001) under SiO₂", "note": "At mid-gap HSE06 has the charge −1 when bare, and 0 with the passivant. Bare: In r²SCAN the search found a lower electronic state for charge +1, whose energy is given without a relaxation of its own.", "HSE06": -0.59, "HISS": -0.59, "r²SCAN": -0.61}], "agreement": {"margin": 0.05, "all methods": {"on_each_member's_sign": {"agree": 2, "disagree": 0}, "on_each_pair's_order": {"agree": 1, "disagree": 0}}, "HISS against HSE06": {"on_each_member's_sign": {"agree": 2, "disagree": 0}, "on_each_pair's_order": {"agree": 1, "disagree": 0}, "mean_difference": -0.085, "mean_absolute_difference_as_percent_of_the_mean_size": 10.1, "mean_absolute_difference_in_changes_between_members_as_percent_of_their_mean_size": 34.0}, "r²SCAN against HSE06": {"on_each_member's_sign": {"agree": 2, "disagree": 0}, "on_each_pair's_order": {"agree": 1, "disagree": 0}, "mean_difference": -0.01, "mean_absolute_difference_as_percent_of_the_mean_size": 1.2, "mean_absolute_difference_in_changes_between_members_as_percent_of_their_mean_size": 4.0}}}, {"quantity": "the level 0/−1 with the passivant, in eV over the valence edge of Si₀.₇₅Ge₀.₂₅", "methods_and_checks": ["Plane-wave PAW DFT, with waves that fade out about a cutoff of 510 eV and end at 561, the one k-point (¼, ¼, ¼) and 0.01 eV of Gaussian smearing. The meta-GGA r²SCAN and the screened hybrid HSE06 each relaxed all the atoms, at a fixed lattice. The learned potential PET-MAD proposed the forms. Each defect is in its lowest held charge, and a group such as OH is whole unless a note says otherwise. A layer's band edges are calculated apart, in the same functional on a k-mesh, and lined up by the potential at its inner atoms. They are the bulk material's, and lack a thin layer's confinement, though a monolayer's are those of the lone sheet. A crystal's have r²SCAN's shift from spin–orbit coupling, which nothing else has, and a glass's lie in the tails of its bands. Against 10 measured activation energies of H₂'s reaction with dangling bonds and of the H's loss, with zero-point terms, HSE06 was 0.35 eV off on average (16% of their size). That missed our marks, but beat predicting no change between like cases. The others' mean misses were: HISS 0.36 eV (17%), r²SCAN 0.39 eV (18%). At the Si and Ge of a channel, its barriers counted from H₂ in the gas were on average 0.33 eV too low (21%), and its energies to free an H atom 0.48 eV too high (18%). Some of the measured barriers count from H₂ dissolved in the oxide, which could move that first error by 0.1 eV (6%) either way. Those are all in Si, SiGe, SiC or SiO₂, and no other material's, passivant's or step's energy was checked. r²SCAN's anharmonic X–H stretches were on average 2.6% from 12 measured ones, some of them on free surfaces. That failed our check, as it did no better between like cases than predicting no change. Against 10 measured levels of dangling bonds at Si and SiC under SiO₂, HSE06 was 0.58 eV off on average (28% of the gap). That failed our check, as it did no better between like cases than predicting no change. On Si its +1/0 levels were on average 0.31 eV too low (28%), and its 0/−1 levels 0.13 eV too high (12%). On SiC those of a C adatom over a second-layer C, which may not be the measured centre, were 2.01 eV too high (62%). Against 46 measured levels of main-group defects in bulk crystals, placed in the middle of such stacks' channels, HSE06 gave a value for 43, and was 0.13 eV off on average (7% of the gap). That missed our marks, but beat predicting no change between like cases. Against 24 measured levels of transition metals placed likewise, HSE06 was 0.18 eV off on average (13% of the gap). That passed our check. Against 9 measured levels in insulators, which are less surely assigned, HSE06 gave a value for 7, and was 0.54 eV off on average (8% of the insulator's calculated gap), mostly too low. That missed our marks, but beat predicting no change between like cases. Against 36 measured valence offsets at insulators, HSE06 was 0.73 eV off on average (36% of their size), mostly too low. That missed our marks, but beat predicting no change between like cases. HSE06's isotropic hyperfine couplings were a median of 22% from 9 measured ones. That missed our marks, but beat predicting no change between like cases. On SiO₂ on relaxed Si₀.₇₅Ge₀.₂₅(001): The alloy's order has two planes of pure Si and two of half Ge in turn, which a trend with depth will follow."], "members": [{"member": "a dangling bond on Ge, backed by three Si, at H109, 0.6 Å into the Si₀.₇₅Ge₀.₂₅ from interface 2, relaxed Si₀.₇₅Ge₀.₂₅(001) under SiO₂", "note": "In HSE06 these two charges are never the lowest together.", "HSE06": 1.6, "HISS": 1.79, "TASK": 1.19, "r²SCAN": 1.21}, {"member": "a dangling bond on Ge, backed by two Si and one Ge, at H106, 0.9 Å into the Si₀.₇₅Ge₀.₂₅ from interface 1, relaxed Si₀.₇₅Ge₀.₂₅(001) under SiO₂", "note": "In HSE06 these two charges are never the lowest together. Bare: In r²SCAN the search found a lower electronic state for charge +1, whose energy is given without a relaxation of its own.", "HSE06": 1.39, "HISS": 1.62, "TASK": 1.13, "r²SCAN": 1.03}], "agreement": {"margin": 0.05, "HISS against HSE06": {"on_each_member's_sign": {"agree": 2, "disagree": 0}, "on_each_pair's_order": {"agree": 1, "disagree": 0}, "mean_difference": 0.21, "mean_absolute_difference_as_percent_of_the_mean_size": 14.0, "mean_absolute_difference_in_changes_between_members_as_percent_of_their_mean_size": 19.0}, "TASK against HSE06": {"on_each_member's_sign": {"agree": 2, "disagree": 0}, "on_each_pair's_order": {"agree": 1, "disagree": 0}, "mean_difference": -0.335, "mean_absolute_difference_as_percent_of_the_mean_size": 22.4, "mean_absolute_difference_in_changes_between_members_as_percent_of_their_mean_size": 71.4}, "r²SCAN against HSE06": {"on_each_member's_sign": {"agree": 2, "disagree": 0}, "on_each_pair's_order": {"agree": 1, "disagree": 0}, "mean_difference": -0.375, "mean_absolute_difference_as_percent_of_the_mean_size": 25.1, "mean_absolute_difference_in_changes_between_members_as_percent_of_their_mean_size": 14.3}}}, {"quantity": "the level 0/−2 with the passivant, in eV over the valence edge of Si₀.₇₅Ge₀.₂₅", "methods_and_checks": ["Plane-wave PAW DFT, with waves that fade out about a cutoff of 510 eV and end at 561, the one k-point (¼, ¼, ¼) and 0.01 eV of Gaussian smearing. The meta-GGA r²SCAN and the screened hybrid HSE06 each relaxed all the atoms, at a fixed lattice. The learned potential PET-MAD proposed the forms. Each defect is in its lowest held charge, and a group such as OH is whole unless a note says otherwise. A layer's band edges are calculated apart, in the same functional on a k-mesh, and lined up by the potential at its inner atoms. They are the bulk material's, and lack a thin layer's confinement, though a monolayer's are those of the lone sheet. A crystal's have r²SCAN's shift from spin–orbit coupling, which nothing else has, and a glass's lie in the tails of its bands. Against 10 measured activation energies of H₂'s reaction with dangling bonds and of the H's loss, with zero-point terms, HSE06 was 0.35 eV off on average (16% of their size). That missed our marks, but beat predicting no change between like cases. The others' mean misses were: HISS 0.36 eV (17%), r²SCAN 0.39 eV (18%). At the Si and Ge of a channel, its barriers counted from H₂ in the gas were on average 0.33 eV too low (21%), and its energies to free an H atom 0.48 eV too high (18%). Some of the measured barriers count from H₂ dissolved in the oxide, which could move that first error by 0.1 eV (6%) either way. Those are all in Si, SiGe, SiC or SiO₂, and no other material's, passivant's or step's energy was checked. r²SCAN's anharmonic X–H stretches were on average 2.6% from 12 measured ones, some of them on free surfaces. That failed our check, as it did no better between like cases than predicting no change. Against 10 measured levels of dangling bonds at Si and SiC under SiO₂, HSE06 was 0.58 eV off on average (28% of the gap). That failed our check, as it did no better between like cases than predicting no change. On Si its +1/0 levels were on average 0.31 eV too low (28%), and its 0/−1 levels 0.13 eV too high (12%). On SiC those of a C adatom over a second-layer C, which may not be the measured centre, were 2.01 eV too high (62%). Against 46 measured levels of main-group defects in bulk crystals, placed in the middle of such stacks' channels, HSE06 gave a value for 43, and was 0.13 eV off on average (7% of the gap). That missed our marks, but beat predicting no change between like cases. Against 24 measured levels of transition metals placed likewise, HSE06 was 0.18 eV off on average (13% of the gap). That passed our check. Against 9 measured levels in insulators, which are less surely assigned, HSE06 gave a value for 7, and was 0.54 eV off on average (8% of the insulator's calculated gap), mostly too low. That missed our marks, but beat predicting no change between like cases. Against 36 measured valence offsets at insulators, HSE06 was 0.73 eV off on average (36% of their size), mostly too low. That missed our marks, but beat predicting no change between like cases. HSE06's isotropic hyperfine couplings were a median of 22% from 9 measured ones. That missed our marks, but beat predicting no change between like cases. On SiO₂ on relaxed Si₀.₇₅Ge₀.₂₅(001): The alloy's order has two planes of pure Si and two of half Ge in turn, which a trend with depth will follow."], "members": [{"member": "a dangling bond on Ge, backed by three Si, at H109, 0.6 Å into the Si₀.₇₅Ge₀.₂₅ from interface 2, relaxed Si₀.₇₅Ge₀.₂₅(001) under SiO₂", "HSE06": 1.42, "HISS": 1.68, "TASK": 1.14, "r²SCAN": 1.07}, {"member": "a dangling bond on Ge, backed by two Si and one Ge, at H106, 0.9 Å into the Si₀.₇₅Ge₀.₂₅ from interface 1, relaxed Si₀.₇₅Ge₀.₂₅(001) under SiO₂", "note": "Bare: In r²SCAN the search found a lower electronic state for charge +1, whose energy is given without a relaxation of its own.", "HSE06": 1.34, "HISS": 1.57, "TASK": 1.11, "r²SCAN": 0.99}], "agreement": {"margin": 0.05, "HISS against HSE06": {"on_each_member's_sign": {"agree": 2, "disagree": 0}, "on_each_pair's_order": {"agree": 1, "disagree": 0}, "mean_difference": 0.245, "mean_absolute_difference_as_percent_of_the_mean_size": 17.8, "mean_absolute_difference_in_changes_between_members_as_percent_of_their_mean_size": 37.5}, "TASK against HSE06": {"on_each_member's_sign": {"agree": 2, "disagree": 0}, "on_each_pair's_order": {"agree": 0, "disagree": 0, "too_close_to_tell": 1}, "mean_difference": -0.255, "mean_absolute_difference_as_percent_of_the_mean_size": 18.5, "mean_absolute_difference_in_changes_between_members_as_percent_of_their_mean_size": 62.5}, "r²SCAN against HSE06": {"on_each_member's_sign": {"agree": 2, "disagree": 0}, "on_each_pair's_order": {"agree": 1, "disagree": 0}, "mean_difference": -0.35, "mean_absolute_difference_as_percent_of_the_mean_size": 25.4, "mean_absolute_difference_in_changes_between_members_as_percent_of_their_mean_size": 0.0}}}, {"quantity": "the level −1/−2 with the passivant, in eV over the valence edge of Si₀.₇₅Ge₀.₂₅", "methods_and_checks": ["Plane-wave PAW DFT, with waves that fade out about a cutoff of 510 eV and end at 561, the one k-point (¼, ¼, ¼) and 0.01 eV of Gaussian smearing. The meta-GGA r²SCAN and the screened hybrid HSE06 each relaxed all the atoms, at a fixed lattice. The learned potential PET-MAD proposed the forms. Each defect is in its lowest held charge, and a group such as OH is whole unless a note says otherwise. A layer's band edges are calculated apart, in the same functional on a k-mesh, and lined up by the potential at its inner atoms. They are the bulk material's, and lack a thin layer's confinement, though a monolayer's are those of the lone sheet. A crystal's have r²SCAN's shift from spin–orbit coupling, which nothing else has, and a glass's lie in the tails of its bands. Against 10 measured activation energies of H₂'s reaction with dangling bonds and of the H's loss, with zero-point terms, HSE06 was 0.35 eV off on average (16% of their size). That missed our marks, but beat predicting no change between like cases. The others' mean misses were: HISS 0.36 eV (17%), r²SCAN 0.39 eV (18%). At the Si and Ge of a channel, its barriers counted from H₂ in the gas were on average 0.33 eV too low (21%), and its energies to free an H atom 0.48 eV too high (18%). Some of the measured barriers count from H₂ dissolved in the oxide, which could move that first error by 0.1 eV (6%) either way. Those are all in Si, SiGe, SiC or SiO₂, and no other material's, passivant's or step's energy was checked. r²SCAN's anharmonic X–H stretches were on average 2.6% from 12 measured ones, some of them on free surfaces. That failed our check, as it did no better between like cases than predicting no change. Against 10 measured levels of dangling bonds at Si and SiC under SiO₂, HSE06 was 0.58 eV off on average (28% of the gap). That failed our check, as it did no better between like cases than predicting no change. On Si its +1/0 levels were on average 0.31 eV too low (28%), and its 0/−1 levels 0.13 eV too high (12%). On SiC those of a C adatom over a second-layer C, which may not be the measured centre, were 2.01 eV too high (62%). Against 46 measured levels of main-group defects in bulk crystals, placed in the middle of such stacks' channels, HSE06 gave a value for 43, and was 0.13 eV off on average (7% of the gap). That missed our marks, but beat predicting no change between like cases. Against 24 measured levels of transition metals placed likewise, HSE06 was 0.18 eV off on average (13% of the gap). That passed our check. Against 9 measured levels in insulators, which are less surely assigned, HSE06 gave a value for 7, and was 0.54 eV off on average (8% of the insulator's calculated gap), mostly too low. That missed our marks, but beat predicting no change between like cases. Against 36 measured valence offsets at insulators, HSE06 was 0.73 eV off on average (36% of their size), mostly too low. That missed our marks, but beat predicting no change between like cases. HSE06's isotropic hyperfine couplings were a median of 22% from 9 measured ones. That missed our marks, but beat predicting no change between like cases. On SiO₂ on relaxed Si₀.₇₅Ge₀.₂₅(001): The alloy's order has two planes of pure Si and two of half Ge in turn, which a trend with depth will follow."], "members": [{"member": "a dangling bond on Ge, backed by three Si, at H109, 0.6 Å into the Si₀.₇₅Ge₀.₂₅ from interface 2, relaxed Si₀.₇₅Ge₀.₂₅(001) under SiO₂", "note": "In HSE06 these two charges are never the lowest together.", "HSE06": 1.24, "HISS": 1.57, "TASK": 1.09, "r²SCAN": 0.93}, {"member": "a dangling bond on Ge, backed by two Si and one Ge, at H106, 0.9 Å into the Si₀.₇₅Ge₀.₂₅ from interface 1, relaxed Si₀.₇₅Ge₀.₂₅(001) under SiO₂", "note": "In HSE06 these two charges are never the lowest together. Bare: In r²SCAN the search found a lower electronic state for charge +1, whose energy is given without a relaxation of its own.", "HSE06": 1.29, "HISS": 1.53, "TASK": 1.1}]}]}